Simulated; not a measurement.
{"formula": "C13H9ClF5N", "space_group": "Pc", "property": "relaxed structure and formation energy", "method": {"name": "r²SCAN+rVV10", "program": "dft", "known_error": "On molecular and organic crystals with hydrogen in our tests, none with a Hubbard U, it put 14 formation energies 0.1 eV per atom below their measured enthalpies, and made volumes 5% too small, on average. Its competing phases and elements may have used any of our builds. Put on one zero, their energies agreed within 0.13 meV per atom in nine of ten, but about one magnetic run in fifty ended in another state."}, "notes": ["The hull is built from a list of measured and predicted phases of these elements, in the same method. Most of those were relaxed by a learned potential and then loosely by DFT, which in a few left the potential's cell as it was.", "The formation energy leaves out zero-point energy, which matters with so much hydrogen, and in our tests those of compounds rich in N–H bonds lay 0.06 to 0.19 eV per atom below their measured enthalpies.", "The cohesive energy is relative to free atoms, and not to free molecules.", "An organic compound can lie far above the hull and still keep, since its bonds change only over high barriers.", "The groups are judged by their atoms' distances, and leave out bonds to metals.", "A label such as C1 counts that element's sites, in the structure's order.", "The formation energy is relative to graphite, H₂ molecules, N₂ molecules, Cl₂ molecules and F₂ molecules.", "Our list of phases has no other structure of this formula, so none was compared.", "In a crystal of molecules, the gap in r²SCAN+rVV10 was typically 35 to 45% narrower than by G₀W₀ in our tests."], "structure": {"cell": {"a": 11.468, "b": 7.446, "c": 7.578, "beta": 101.92}, "sites": [["C", "2a", 0, 0.1225, 0], ["C", "2a", -0.0108, 0.3296, 0.2411], ["C", "2a", 0.0535, 0.2078, 0.1596], ["C", "2a", 0.2415, 0.2666, 0.7667], ["C", "2a", 0.2904, 0.3682, 0.917], ["C", "2a", 0.3139, 0.151, 0.6944], ["C", "2a", 0.4105, 0.3525, 0.9946], ["C", "2a", 0.4332, 0.1368, 0.775], ["C", "2a", 0.485, 0.2368, 0.9255], ["C", "2a", 0.613, 0.2092, 0.0128], ["C", "2a", 0.8198, 0.2821, 1.0023], ["C", "2a", 0.882, 0.1591, 0.9196], ["C", "2a", 0.8715, 0.367, 0.1622], ["H", "2a", 0.0495, 0.0267, 0.9371], ["H", "2a", 0.0298, 0.3957, 0.3658], ["H", "2a", 0.1458, 0.1792, 0.2209], ["H", "2a", 0.6298, 0.2474, 0.1548], ["H", "2a", 0.6379, 0.0688, 1.0019], ["H", "2a", 0.6773, 0.2975, 0.784], ["H", "2a", 0.6778, 0.4575, 0.9443], ["H", "2a", 0.8396, 0.0945, 0.7944], ["H", "2a", 0.8204, 0.4621, 0.2231], ["N", "2a", 0.6949, 0.32, 0.9243], ["Cl", "2a", 0.657, 0.2846, 0.5079], ["F", "2a", 0.1267, 0.2811, 0.6913], ["F", "2a", 0.2214, 0.4814, 0.986], ["F", "2a", 0.268, 0.0537, 0.5483], ["F", "2a", 0.4527, 0.4494, 0.1416], ["F", "2a", 0.4995, 0.0196, 0.7069]], "relaxed_in": "r²SCAN+rVV10", "before_relaxation": {"source": "a measured one from the Crystallography Open Database", "space_group": "Pc", "cell": {"a": 11.793, "b": 7.599, "c": 7.584, "beta": 103.14}, "sites": [["C", "2a", 0, 0.1172, 0], ["C", "2a", 0.0023, 0.3378, 0.2214], ["C", "2a", 0.0584, 0.2087, 0.1492], ["C", "2a", 0.263, 0.2651, 0.7593], ["C", "2a", 0.3118, 0.3655, 0.9075], ["C", "2a", 0.332, 0.1515, 0.6883], ["C", "2a", 0.4292, 0.3504, 0.9845], ["C", "2a", 0.4474, 0.1382, 0.7677], ["C", "2a", 0.5007, 0.2373, 0.917], ["C", "2a", 0.6272, 0.2105, 0.0053], ["C", "2a", 0.8293, 0.2834, 0.998], ["C", "2a", 0.8834, 0.153, 0.9229], ["C", "2a", 0.8872, 0.3758, 0.1458], ["H", "2a", 0.0395, 0.0286, 0.9488], ["H", "2a", 0.0428, 0.4017, 0.3242], ["H", "2a", 0.1375, 0.1824, 0.202], ["H", "2a", 0.6405, 0.2402, 0.1355], ["H", "2a", 0.6474, 0.085, 0.9956], ["H", "2a", 0.6892, 0.3009, 0.7971], ["H", "2a", 0.691, 0.4389, 0.9371], ["H", "2a", 0.8425, 0.0886, 0.8208], ["H", "2a", 0.8484, 0.4657, 0.1961], ["N", "2a", 0.7054, 0.3219, 0.9198], ["Cl", "2a", 0.6708, 0.2862, 0.5042], ["F", "2a", 0.1489, 0.2776, 0.6835], ["F", "2a", 0.2451, 0.4771, 0.976], ["F", "2a", 0.2838, 0.0531, 0.5422], ["F", "2a", 0.4726, 0.4474, 0.1314], ["F", "2a", 0.512, 0.0217, 0.6991]]}}, "values": {"formation_energy_eV_per_atom": -0.41, "energy_above_hull_meV_per_atom": 315, "cohesive_energy_eV_per_atom": 4.95, "band_gap_eV": 4.33, "gap_is_direct": true, "least_direct_gap_eV": 4.33, "density_g_per_cm3": 1.62, "volume_Å3_per_atom": 10.92, "magnetic_order": "none", "covalent_groups_of_non_metals_per_formula_unit": {"C13H9F5N": 1}, "dimensions_of_bonding": 0, "is_polar": true, "nearest_neighbours_Å": {"H–N": 1.05, "C–H": 1.08, "C–F": 1.33, "C–C": 1.38, "H–Cl": 2.01}, "neighbours": {"C1, C2, C3, C12 and C13": "1 H at 1.08 to 1.09 Å and 2 C at 1.39 Å (C–C–C 118 to 120°)", "C4, C5, C6, C7 and C8": "1 F at 1.33 to 1.34 Å and 2 C at 1.38 to 1.39 Å", "C9": "3 C (2 at 1.39 and 1 at 1.49 Å)", "C10": "2 H at 1.09 Å (109° apart), 1 C at 1.49 Å and 1 N at 1.51 Å (C–C–N 112°)", "C11": "2 C at 1.39 Å and 1 N at 1.46 Å", "H1, H2, H3, H4, H5, H8 and H9": "1 C at 1.08 to 1.09 Å", "H6 and H7": "1 N at 1.05 to 1.06 Å, facing 1 Cl at 2.01 to 2.06 Å (N–H···Cl 172 to 174°)", "N": "2 H at 1.05 and 1.06 Å (107° apart) and 2 C at 1.46 and 1.51 Å (C–N–C 111°)", "Cl": "2 H at 2.01 and 2.06 Å (102° apart)", "F1, F2, F3, F4 and F5": "1 C at 1.33 to 1.34 Å"}, "lowest_mixture_of_other_formulas": [{"formula": "C", "share_of_atoms": 0.448}, {"formula": "NH4(HF)3F", "space_group": "R3c", "share_of_atoms": 0.31, "formation_energy_eV_per_atom": -1.365, "structure_is_from": "the Materials Project"}, {"formula": "HF", "space_group": "Cmc2_1", "share_of_atoms": 0.138, "formation_energy_eV_per_atom": -1.678, "structure_is_from": "our own calculations"}, {"formula": "NH4(HCl)3Cl", "space_group": "R3c", "share_of_atoms": 0.103, "formation_energy_eV_per_atom": -0.674, "structure_is_by_analogy": true}], "energy_above_that_mixture_meV_per_atom": 315}, "measured": ["Measured at 123 K: a = 11.793 Å, b = 7.599 Å, c = 7.584 Å and β = 103.14° (Albrecht et al., CrystEngComm, 2010; COD 7212687). The relaxed volume is 4.3% smaller. In the measured cell, the relaxed fractional coordinates put every atom but H within 0.20 Å of its measured place, and every H within 0.36 Å. A measured place of H is often rough, above all where it was found with X-rays, which hardly see H and put it too near the atom that it is bonded to."], "notes_on_the_results": {"notes": ["DFT reaches this structure both by itself and after a learned potential has taken the relaxation's first steps. No distortion of lower symmetry was looked for, except any that an order of spins or orbitals brings, so the crystal may be unstable against one.", "The strongest bonds, judged by their lengths, form separate C₁₃H₉NF₅ groups and single Cl atoms, and the shortest contact between those is H–Cl at 2.01 Å. Between atoms other than H it is F–F at 2.73 Å.", "No moments survive from a start with parallel spins.", "The band gap is direct, at Γ. The valence bands are as high at the zone-boundary point k = (0.5, 0, 0), to within 0.01 eV. Here k is in the reciprocal axes of the conventional cell."]}, "run_times": {"relaxation_and_ground_state": ["The learned potential PET-MAD, first guess at the structure, which DFT may not use (58 atoms): 31 s on 4 vCPUs (AMD EPYC).", "r²SCAN+rVV10 single point, 2 runs (58 atoms, 18 k-points, spin-polarised): 23 to 39 s each on 16 vCPUs (Intel Xeon).", "r²SCAN+rVV10 relaxation, 3 runs (58 atoms): from 40 s (60 k-points, 2 steps) to 52 s (18 k-points, 14 steps) on 16 vCPUs, summing to 2.2 min.", "r²SCAN+rVV10 single point with band energies, 2 runs (58 atoms, 18 k-points): 28 s (bands at 68 k-points) and 70 s (bands at 37 k-points) on 16 vCPUs.", "Together these used 81 vCPU-minutes."]}}